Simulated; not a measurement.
{"material": "amorphous Ca₀.₉Mg₀.₁O₁ on 4H-SiC", "family": "amorphous insulators on GaN and silicon carbide", "design": {"channel": "4H-SiC", "host": "Ca", "guest": "Mg", "share": 0.1, "nitrogen": 0}, "what": "band alignment of amorphous Ca₀.₉Mg₀.₁O₁ on 4H-SiC(0001)", "method": "The line-up is the mean of 6 stacks in r²SCAN, and the insulator's edges are the median of 5 vibrating cells in dielectric-dependent PBE0. All were quenched with the learned potential PET-MAD. The channel's edges are HSE06's, with spin–orbit coupling. The code is our DFT code, but for the channel's lattice and spin–orbit shift and the permittivity, which are VASP's. The interfaces are abrupt, with no interlayer. A stack has a gap if r²SCAN gives it over 0.3 eV at its one k-point. The others are averaged in, and the barriers are unsound if they are the majority. VASP is version 6.6.1, in our patched build r9 for the channel, and our patched build r10 for the permittivity. Stacks and cells of the glass are tested by their structures, with limits of our own, and those that fail are left out of the means. A stack fails if no chain of bonds leads through its insulator, if it holds a molecule of N₂, or if it partly crystallised. A cell of the glass fails for either of the last two reasons, and also counts as partly crystallised if neighbouring cations' bond-order vectors q₆ overlap by over 0.5 on average. One with a bond between two anions is also run in r²SCAN on 2×2×2 k-points, and fails unless it has a gap of at least 0.5 eV there. Any that fail several tests are counted under only one. The method's own check against measurements was made without these tests. PET-MAD gives forces in two ways, as the gradient of its energy and by a quicker direct prediction, which needn't agree with it. The glass alone was quenched with the gradient. The stacks, and the glasses in the method's own check against measurements, were quenched with the direct forces. On average, the middles of the stacks' films are 52% as dense as the glass. The optical permittivity is from r²SCAN in VASP.", "check_against_measurements": {"summary": "Barriers for holes were compared with 18 photoemission values from three groups, mostly of simple oxides on GaN. A change of insulator within one group's values was 0.63 eV off, against 1.03 eV for predicting no change, but among the metal oxides alone it was hardly better than predicting no change. Barriers for electrons failed the same check (1.6 eV off, no better than no change), and oxynitrides, the interface's own dipole and the other properties are unchecked.", "properties": {"barrier for holes": {"bar": "missed, with an error in a change of 0.63 eV, where 0.5 was allowed and predicting no change gives 1.03", "least_change_taken_as_resolved": "0.65 eV"}}, "failed": {"barrier for electrons": "an error in a change of 1.63 eV, against a bar of 0.50 and 1.60 for predicting no change"}}, "known_limit": "Against 12 measured cases on GaN and SiC, ten of this method's conduction edges were within about 0.8 eV, as often high as low. MgO's was about 3 eV too low, and that of an oxide of Al and Ti 1.5 eV too high. So a change in the barrier for electrons between insulators was no better than predicting none.", "caveats": ["By our own rule, a cell is partly crystallised if its cations' strongest Bragg peak is over half a perfect crystal's. Glassy ones have 0.15 to 0.4 of it, and some lie between.", "The hybrid's gaps of these glasses can miss those of real films by about 2 eV either way. Silica's is 9.9 eV against a measured 8.9 (Afanas'ev and Stesmans, 2000), and MgO's barriers on GaN are 2.3 eV for holes and 0.1 for electrons, against a measured 1.2 and 2.8 (Supardan and colleagues, 2019)."], "percent_of_stacks_with_a_gap": null, "channel_gap_ev": 3.137, "values": {"electron_barrier_ev": null, "hole_barrier_ev": null, "insulator_gap_ev": 5.288, "density_g_cm3": 2.932, "optical_permittivity": 3.296}, "standard_errors_of_sampling": {"electron_barrier_ev": null, "hole_barrier_ev": null, "insulator_gap_ev": 0.075, "density_g_cm3": 0.014, "optical_permittivity": 0.009}, "tests_of_the_structures": {"stacks": {"calculated": 10, "passed": 6, "partly_crystallised": 1, "split_apart": 3}, "cells_of_the_glass": {"calculated": 6, "passed": 5, "partly_crystallised": 1}}, "definitions": "The barrier for holes is the channel's valence edge less the insulator's, and that for electrons is the insulator's conduction edge less the channel's. By our own rule, the glass's valence edge passes over one filled level for every 20 anions, which in oxides usually puts it 0.2 to 0.7 eV under the highest, and with nitrogen can put it further. Its conduction edge passes over up to as many empty levels that are spread over fewer than ten atoms.", "notes_on_the_results": {"why_null": "Most of this design's stacks have no gap, so charge can cross their interfaces and pin the line-up. The mean barriers are left null, as are those of each stack with no gap. Values of percent_of_stacks_with_a_gap, electron_barrier_ev and hole_barrier_ev that aren't known to be sound are left out."}, "run_times": ["r²SCAN and HSE06 on the channel's crystal in our DFT code (8 atoms): 8 s on 16 vCPUs (Intel Xeon).", "melt and quench of the insulator on the channel with PET-MAD, 10 runs (286 atoms): 1,322 to 2,205 s each on 16 vCPUs (AMD EPYC).", "r²SCAN relaxation of the stack in our DFT code, 10 runs (382 atoms): 250 to 1,157 s each on 16 vCPUs (AMD EPYC, Intel Xeon).", "melt, quench and vibrations of the glass with PET-MAD, on its energy's gradient, 6 runs (114 atoms): 2,410 to 3,316 s each on 4 vCPUs (AMD EPYC).", "r²SCAN relaxation of the glass in our DFT code, 6 runs (114 atoms): 103 to 361 s each on 16 vCPUs (AMD EPYC, Intel Xeon).", "levels of the glass in our DFT code, once with HSE06 and twice with dielectric-dependent PBE0, 6 runs (114 atoms): 290 to 635 s each on 16 vCPUs (AMD EPYC, Intel Xeon)."]}